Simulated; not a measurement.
{"formula": "Sr5(BO3)3F", "space_group": "Pnma", "property": "relaxed structure and formation energy", "method": {"name": "r²SCAN", "program": "dft", "known_error": "On oxides and halides in our tests, it missed measured formation enthalpies by 0.07 eV per atom and volumes by 1% on average. Its competing phases and elements may have used any of our builds. Put on one zero, their energies agreed within 0.13 meV per atom in nine of ten, but about one magnetic run in fifty ended in another state."}, "notes": ["A learned potential took the relaxation's first steps, and DFT finished it. No distortion of lower symmetry was looked for, except any that an order of spins or orbitals brings, so the crystal may be unstable against one.", "The hull is built from a list of measured and predicted phases of these elements, in the same method. Most of those were relaxed by a learned potential and then loosely by DFT, which in a few left the potential's cell as it was.", "A label such as Sr1 counts that element's sites, in the structure's order.", "Our list of phases has no other structure of this formula, so none was compared.", "The gap in r²SCAN is typically 20 to 30% too narrow, by our tests."], "structure": {"cell": {"a": 7.23, "b": 14.07, "c": 9.818}, "sites": [["Sr", "4c", 0.2111, 0.25, 0.0195], ["Sr", "8d", 0.0288, 0.6126, 0.2532], ["Sr", "8d", 0.2483, 0.6199, 0.8741], ["B", "4c", 0.2179, 0.25, 0.6107], ["B", "8d", 0.1994, 0.0387, 0.0615], ["O", "4c", 0.0563, 0.25, 0.5373], ["O", "4c", 0.2153, 0.25, 0.7518], ["O", "4c", 0.3853, 0.25, 0.5447], ["O", "8d", 0.092, 0.0899, 0.1518], ["O", "8d", 0.219, 0.0449, 0.6041], ["O", "8d", 0.2231, 0.0694, 0.9286], ["F", "4c", 0.3656, 0.25, 0.2358]], "relaxed_in": "r²SCAN", "before_relaxation": {"source": "a measured one from the Crystallography Open Database", "space_group": "Pnma", "cell": {"a": 7.22, "b": 14.092, "c": 9.81}, "sites": [["Sr", "4c", 0.2113, 0.25, 0.0186], ["Sr", "8d", 0.0286, 0.612, 0.253], ["Sr", "8d", 0.249, 0.6199, 0.874], ["B", "4c", 0.214, 0.25, 0.609], ["B", "8d", 0.201, 0.04, 0.061], ["O", "4c", 0.055, 0.25, 0.537], ["O", "4c", 0.217, 0.25, 0.752], ["O", "4c", 0.381, 0.25, 0.545], ["O", "8d", 0.09, 0.0902, 0.153], ["O", "8d", 0.219, 0.0457, 0.604], ["O", "8d", 0.226, 0.0699, 0.93], ["F", "4c", 0.365, 0.25, 0.235]]}}, "values": {"formation_energy_eV_per_atom": -3.189, "energy_above_hull_meV_per_atom": 3, "cohesive_energy_eV_per_atom": 6.19, "band_gap_eV": 4.88, "gap_is_direct": true, "least_direct_gap_eV": 4.88, "density_g_per_cm3": 4.21, "volume_Å3_per_atom": 13.87, "magnetic_order": "none", "dimensions_of_bonding": 3, "is_polar": false, "nearest_neighbours_Å": {"B–O": 1.37, "Sr–F": 2.4, "Sr–O": 2.44}, "neighbours": {"Sr1": "1 F at 2.40 Å and 7 O at 2.44 to 2.74 Å", "Sr2": "9 O at 2.47 to 3.05 Å", "Sr3": "1 F at 2.42 Å and 6 O at 2.50 to 2.81 Å", "B1 and B2": "3 O at 1.37 to 1.39 Å", "O1, O2 and O3": "1 B at 1.37 to 1.39 Å and 5 Sr at 2.44 to 2.89 Å", "O4": "1 B at 1.38 Å and 4 Sr at 2.50 to 3.05 Å", "O5": "1 B at 1.38 Å and 3 Sr (1 at 2.47, 1 at 2.50 and 1 at 2.52 Å)", "O6": "1 B at 1.39 Å and 4 Sr at 2.56 to 2.72 Å", "F": "3 Sr (1 at 2.40 and 2 at 2.42 Å)"}, "shortest_distances_of_other_pairs_Å": {"Sr–B": 2.91, "Sr–Sr": 3.62}, "lowest_mixture_of_other_formulas": [{"formula": "Sr3(BO3)2", "space_group": "R-3c", "share_of_atoms": 0.917, "formation_energy_eV_per_atom": -3.097, "structure_is_from": "the Materials Project"}, {"formula": "SrF2", "space_group": "Fm-3m", "share_of_atoms": 0.083, "formation_energy_eV_per_atom": -4.24, "structure_is_from": "the Materials Project"}], "energy_above_that_mixture_meV_per_atom": 3}, "measured": ["Measured at an unlisted temperature: a = 7.220 Å, b = 14.092 Å and c = 9.810 Å (Alekel and Keszler, Inorganic Chemistry, 1993; COD 4331434). The relaxed volume is 0.1% larger. In the measured cell, the relaxed fractional coordinates put every atom within 0.04 Å of its measured place.", "Measured: volume 13.86 Å³/atom (diffraction)."], "notes_on_the_results": {"notes": ["Through its 7 O and 1 F, Sr1 shares faces with 4 Sr, edges with 4 Sr and 2 B, and corners with 6 Sr and 3 B. Through its 9 O, Sr2 shares faces with 5 Sr, edges with 4 Sr and 3 B, and corners with 5 Sr and 3 B. Through its 6 O and 1 F, Sr3 shares a face with 1 Sr, edges with 6 Sr and 2 B, and corners with 6 Sr and 2 B. Through its 3 O, B1 shares edges with 6 Sr, and corners with 3 Sr. Through its 3 O, B2 shares edges with 3 Sr, and corners with 5 Sr.", "The formation energy is relative to fcc Sr (ferromagnetic in r²SCAN, unlike the real metal; the moments lower that metal by about 8 meV per Sr atom), α-rhombohedral B, O₂ molecules and F₂ molecules.", "The relaxed crystal is itself among the listed phases, one from the Materials Project, and the Materials Project or the COD lists a sample in its space group.", "No moments survive from a start with parallel spins.", "The band gap is direct, at Γ. The valence bands are as high at the zone-boundary point k = (0, 0.5, 0), to within 0.01 eV. Here k is in the reciprocal axes of the conventional cell."]}, "run_times": {"relaxation_and_ground_state": ["The learned potential PET-MAD, first guess at the structure, which DFT may not use (72 atoms): 17 s on 4 vCPUs (Intel Xeon).", "r²SCAN single point, 2 runs (72 atoms): 24 s (12 k-points, spin-polarised) and 38 s (54 k-points) on 16 vCPUs (AMD EPYC).", "r²SCAN relaxation (72 atoms, 12 k-points, 5 steps): 32 s on 16 vCPUs (AMD EPYC).", "r²SCAN single point with band energies, 2 runs (72 atoms, 12 k-points): 21 s (bands at 8 k-points) and 41 s (bands at 29 k-points) on 16 vCPUs (AMD EPYC).", "Together these used 43 vCPU-minutes."]}}